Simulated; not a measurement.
{"formula": "Ni12GaSn3", "space_group": "P4/mmm", "property": "magnetic moments under pressure", "method": {"name": "r²SCAN, from cells of slightly less and more volume with the shape and atoms relaxed, at 0 K", "program": "dft", "known_error": "In our tests of r²SCAN on three strongly magnetic metals, the net moment's fall with pressure was within 12% of the measured one in two of them, but three times too small in YFe₂, and in 29 crystals whose d ln m/d ln V was 1 or more, another meta-GGA found no magnetic order in half, and typically differed by a factor of two in the rest."}, "notes": ["The values leave out spin–orbit coupling."], "caution": "The crystal's structure or ground state is in some doubt; see the notes after the results.", "values": {"log_moment_slope_with_log_volume": 1.47, "hydrostatic_bulk_modulus_GPa": 189}, "structure": {"cell": {"a": 3.662, "c": 14.536}, "sites": [["Ni", "1a", 0, 0, 0], ["Ni", "1b", 0, 0, 0.5], ["Ni", "2g", 0, 0, 0.2447], ["Ni", "4i", 0, 0.5, 0.1155], ["Ni", "4i", 0, 0.5, 0.3721], ["Ga", "1c", 0.5, 0.5, 0], ["Sn", "1d", 0.5, 0.5, 0.5], ["Sn", "2h", 0.5, 0.5, 0.244]], "relaxed_in": "r²SCAN", "starting_structure": "a calculated one from the Alexandria database"}, "ground_state": {"method": "r²SCAN", "program": "dft", "energy_above_hull_meV_per_atom": 8, "magnetic_order": "ferromagnetic", "kind_of_order_is_decided_in_this_method": false}, "notes_on_the_results": {"notes": ["With 2% less and more volume (steps of 0.02 in ln V), and the shape and atoms relaxed, in the same magnetic order, the pressure changes by +3.97 and −3.60 GPa, which is a bulk modulus of 189 GPa. Each 1% of volume changes a by 0.33% and c by 0.34%.", "The integral of the spin density's size, which is 0.14 μB per atom, changes by −3.10% when squeezed and by +2.78% when stretched, so d ln m/d ln V is 1.47. The net moment changes by −0.028 and +0.021 μB per formula unit.", "The remaining notes are on the crystal's structure and ground state.", "The magnetic order is undecided, since the lowest states are too close to rank with confidence. DFT often gives a metal weak moments that the real one lacks, so this one's may not be real."]}, "run_times": {"this_property": ["r²SCAN relaxation in a fixed cell, 7 runs (16 atoms, 484 k-points, spin-polarised): from 30 s to 93 s (both of those: 3 steps) on 16 vCPUs, summing to 7.0 min."]}}